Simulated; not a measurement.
{"formula": "CuInO2", "space_group": "P6_3/mmc", "property": "point defect", "of": {"defect": "Mg on Cu's site"}, "method": {"name": "r²SCAN supercell at one k-point, searched from several starting structures in PBEsol, corrected for its size, and set against HSE06's band edges", "program": "VASP 6.6.1, with our DFT code for the band edges and the permittivity, and pydefect 0.10.1 for the correction"}, "notes": ["Charges from +1 to −1 were calculated, in a supercell of 72 atoms whose images lie 9.9 Å apart. There, at one mean-value k-point, away from Γ, VASP relaxed eight defect structures with PBEsol, and then, with r²SCAN, the best at each charge that the defect held. A relaxation stops, often at its first step in the second functional, once it is predicted to gain under 4 meV more in the first or 8 meV in the second, and that gain is counted. One that runs out of steps may have up to 50 meV left. The size correction (after Kumagai and Oba) uses a static permittivity of 6.7 to 9.0 by axis.", "O₂ is taken as no richer than at 1000 K and 1 bar, and all else is at 0 K.", "Only the nearest neighbours are listed, so longer bonds may be left out.", "The remaining notes are on the crystal's structure and ground state.", "r²SCAN binds monovalent Cu in oxides too weakly against divalent Cu and the metal, by about 0.1 eV for each Cu atom in our test against measurement. So it makes Cu₂O unstable against CuO and Cu, though the real one is stable.", "r²SCAN puts Cu's and Ag's filled d levels too high, so such a compound's gap is typically 0.8 to 1.5 eV too narrow, and can close."], "caution": "Some of these results are doubtful; see the notes after them.", "structure": {"cell": {"a": 3.307, "c": 11.545}, "sites": [["Cu", "2c", "1/3", "2/3", 0.25], ["In", "2a", 0, 0, 0], ["O", "4f", "1/3", "2/3", 0.0916]], "relaxed_in": "r²SCAN", "starting_structure": "a calculated one from the Open Quantum Materials Database"}, "values": {"host_band_gap_eV": 1.68, "stable_charges": [1, 0], "transition_levels": [{"charges": "+1/0", "above_valence_band_eV": 1.58, "below_conduction_band_eV": 0.1, "kind": "shallow donor"}], "formation_energy_with_fermi_level_at_valence_band_top_eV": {"+1": 0.93, "0": 2.52}, "formation_energy_with_fermi_level_in_mid_gap_eV": 1.77, "growth_for_these_energies": {"favours_the_defect": "most", "chemical_potentials_from_elements_at_0_K_eV": {"Mg": -4.4, "Cu": 0.0}, "in_equilibrium_with": ["the phases into which the crystal would decompose, in its place", "solid CuO from the Materials Project", "solid MgO from the Materials Project"]}}, "ground_state": {"method": "r²SCAN", "program": "our DFT code", "energy_above_hull_meV_per_atom": 21, "magnetic_order": "none"}, "notes_on_the_results": {"notes": ["Aligned by the mean electrostatic potential, HSE06's valence-band top lies 0.79 eV below r²SCAN's, and its conduction-band bottom 0.20 eV above r²SCAN's, whose gap is 0.69 eV with the supercell's settings. Unless it is said below, a deep level stays put while those edges move, so its depth changes by that edge's shift.", "The level (+1/0) is shallow: no deeper state of its electron was found by a search that began in PBEsol, and a hydrogen-like model with a calculated band mass of 0.5 free-electron masses binds it by roughly 0.1 eV.", "At a charge of +1, it has 2 O at 1.90 Å, where Cu had 2 O at 1.83 Å, and lies 0.6 Å off the site.", "These energies put the crystal 21 meV per atom above its competing phases of other formulas, which is within the functional's error, so it is taken as level with them, which narrows the chemical potentials' range or fixes them.", "At a charge of −1 the extra electrons spread widely from each of the search's usual starting structures that settled in PBEsol, whose conduction band lies too low. So two distorted starting structures were relaxed again at a k-point where that band lies 1.09 eV higher. None gave a settled structure with those electrons localised in the gap. A DX centre isn't ruled out."], "on_the_method": {"known_error": "Twenty donors' levels were 0.15 eV from measured ones on average, but the seven deeper than 0.1 eV were 0.4 off and the worst 1.4; formation energies were 0.5 eV off for Schottky and Frenkel pairs, nearly all in halides, and a like calculation of neutral oxygen vacancies was 0.8 eV off."}}, "run_times": {"this_property": ["Our DFT code, r²SCAN single point (8 atoms, 98 k-points): 5 s on 4 vCPUs (AMD EPYC).", "Our DFT code, HSE06 single point with band energies (8 atoms, 192 k-points, bands at 2 k-points): 37 s on 16 vCPUs (AMD EPYC).", "Our DFT code, r²SCAN single point with band energies (8 atoms, 243 k-points, bands at 4 k-points): 5 s on 4 vCPUs (AMD EPYC).", "Our DFT code, r²SCAN DFPT Γ-point phonons, permittivity and Born charges with their ground state (8 atoms, 300 k-points, further k-points of its own for the field's response): 36 s on 16 vCPUs (AMD EPYC).", "pydefect, finite-size charge corrections, 6 runs: 2 s each on 4 vCPUs, summing to 12 s.", "Its runs, timed or not, include those on the perfect crystal, and any on an element, but not those behind its hull of competing phases."]}}